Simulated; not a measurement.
{"formula": "SrAgAlGe2", "space_group": "I-4m2", "property": "optical response and colour of a metal", "method": {"name": "r²SCAN", "program": "dft", "known_error": "In our tests on 21 metals, its reflectance near 633 nm missed the measured one by 4 percentage points in the median, but by 19 to 28 in copper, TiN and AuAl₂, and in an earlier test by 38 in VN."}, "notes": ["The spectrum is that of independent particles, without local fields or spin–orbit coupling. The free electrons' damping isn't calculated, but taken as 0.1 eV. The transitions between bands are smeared by 0.1 eV, and their lifetimes, which would smooth peaks and dips, are left out.", "A reflectance is a flat surface's at normal incidence, and the colour is that of its mirror reflection in daylight. They and ε are means over polarisations. The film is free-standing and has that mean ε, and the sunlight is AM1.5G. The sphere is far smaller than the wavelength, and a value for a range is a mean over photon energy.", "r²SCAN puts the filled d bands of Ag too high, so any transitions from them begin too low, in a true metal by some tenths of an eV.", "The lowest plasmon is taken as the first energy at which ε₁ rises through zero with an ε₂ under 2, or under 5 if that zero is sharp. The strongest peak of energy loss can lie far higher. Over 8 eV ε₁ often grazes zero, so the plasmon can be many eV wide, and another zero could have counted. Its energy hasn't been tested against measurement."], "structure": {"cell": {"a": 4.392, "c": 11.072}, "sites": [["Sr", "2a", 0, 0, 0], ["Ag", "2c", 0, 0.5, 0.25], ["Al", "2d", 0, 0.5, 0.75], ["Ge", "4e", 0, 0, 0.3841]], "relaxed_in": "r²SCAN", "starting_structure": "a calculated one from the Alexandria database"}, "values": {"unscreened_plasma_energy_of_free_electrons_eV": 3.6, "polarisation_of_plasmon_and_onset": "none, as they are those of the mean ε", "lowest_plasmon_eV": 13.8, "interband_onset_eV": null, "reflectance_percent": {"450 nm": 56, "550 nm": 48, "633 nm": 45, "650 nm": 45}, "permittivity_at_633_nm": {"ε1": 4.8, "ε2": 18}, "interband_ε2": {"0.5 eV": 26, "0.75 eV": 22, "1 eV": 21, "1.25 eV": 16, "1.5 eV": 20, "2 eV": 17, "3 eV": 20, "5 eV": 6.6}, "colour_CIELAB": {"L*": 75, "a*": -1, "b*": -7, "C*": 7}, "sunlight_absorbed_by_an_opaque_piece_percent": 49, "daylight_through_a_10_nm_film_percent": 26, "width_of_hyperbolic_range_eV": 0.0, "absorption_of_a_small_sphere_in_water_um2_per_um3": {"400 to 700 nm": 10, "700 to 1350 nm": 6.6}, "mean_interband_ε2_from_800_to_2500_nm": 20}, "ground_state": {"method": "r²SCAN", "program": "dft", "energy_above_hull_meV_per_atom": 67, "magnetic_order": "none"}, "notes_on_the_results": {"notes": ["The mean ε₁ first rises through zero at 0.77 eV, but with an ε₂ of 25 that is too damped to count as a plasmon. The lowest zero that is sharp, or has little loss, is the plasmon at 13.80 eV.", "Up to 8 eV, the mean ε₂ of the transitions between bands has local peaks of 22 at 1.6 eV and 23 at 2.7 eV. It is already over 1 at 0.3 eV, the lowest energy that is looked at, so no onset is given. A clear window, in which it stays under 1 just above the plasmon, is looked for only where the plasmon lies under 5 eV.", "At 633 nm, by axis, ε is 9.8 + 9.1i across c and −5.1 + 35i along c. Depending on the polarisation, it reflects 36% across c and 65% along c, a contrast of 29 points.", "The absorption of a small sphere of it in water has no strong, clear peak between 0.5 and 5 eV, but rises to 82 μm² per μm³ by 5 eV. The sphere's plasmon needs ε₁ near −3.5 and a small ε₂.", "From 1.78 eV to 3.06 eV, ε₁ is negative for one polarisation and positive for another, and that is the widest of several such stretches. But to count as hyperbolic it has to be larger in size than ε₂ in both, and no such range is 0.05 eV wide. Within that stretch it comes nearest at 2.60 eV, where ε is 15 + 24i across c and −7.2 + 19i along c."]}, "run_times": {"this_property": ["r²SCAN single point with independent-particle optics (5 atoms, 576 k-points, 67 bands, k·p interpolation between the k-points): 40 s on 4 vCPUs (AMD EPYC)."]}}